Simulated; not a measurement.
{"material": "amorphous Si₅₀La₃₉P₁₁ oxide", "nominal_atomic_percent": {"La": 13.64, "O": 65.03, "P": 3.85, "Si": 17.48}, "how_its_cells_were_made": "The learned potential PET-MAD-S 1.6 cooled 6 melts of about 103 atoms (starting temperature 3700 to 4100 K) at 81 to 91 K/ps, with its pressure corrected to DFT's, to 45% of their starting temperature, and then to 300 K in a few ps. VASP, in r²SCAN+rVV10 without spin, then relaxed each glass's atoms and volume at 0 K. Springs kept the hot anions from pairing. So fast a quench leaves more disorder than a real glass has, and the composition may really crystallise or unmix.", "cell": "Number 5 of 6. One cell's values scatter about the glass's.", "atoms_in_the_cell": {"La": 14, "O": 67, "P": 4, "Si": 18}, "structure": {"method": "A learned potential's quench, last relaxed in r²SCAN+rVV10 by our DFT code.", "cubic_cell_side_angstrom": 11.295, "positions_angstrom": {"La": [[9.45, 3.07, 2.01], [6.68, 8.54, 4.99], [10.07, 9.36, 7.35], [6.11, 1.48, 9.27], [3.61, 2.3, 2.7], [10.64, 6.99, 3.55], [2.84, 6.94, 11.18], [10.57, 4.75, 8.82], [9.13, 10.28, 1.29], [2.95, 10.24, 8.3], [4.32, 10.07, 1.76], [5.73, 6.28, 8.6], [6.27, 4.29, 5.08], [0.15, 1.26, 5.84]], "O": [[3.35, 5.51, 2.27], [4.13, 6.72, 4.41], [10.64, 5.21, 1.77], [9.74, 5.42, 5.44], [2.65, 3.21, 7.23], [10.72, 9.3, 2.97], [1.93, 2.53, 4.89], [5.35, 10.6, 8.53], [4.71, 5.49, 6.62], [9.62, 6.79, 7.75], [3.18, 7.25, 8.93], [10.95, 9.7, 11.25], [3.44, 7.99, 2.07], [1.07, 5.83, 8.13], [0.88, 5.2, 10.96], [10.3, 3.05, 4.21], [0.47, 0.34, 3.6], [10.16, 0.97, 9.72], [8.0, 5.42, 0.95], [7.8, 5.84, 9.61], [4.72, 5.02, 0.28], [10.54, 0.9, 1.39], [8.27, 7.36, 2.93], [0.6, 7.22, 1.1], [8.26, 3.23, 5.86], [4.54, 2.35, 0.27], [1.0, 2.42, 9.03], [1.56, 6.78, 3.76], [2.58, 7.28, 6.46], [1.03, 8.58, 8.09], [7.52, 9.82, 6.87], [7.03, 1.33, 4.64], [3.05, 3.84, 9.85], [9.22, 7.95, 5.5], [7.34, 6.23, 6.26], [3.51, 1.36, 8.85], [5.71, 0.72, 2.61], [5.97, 6.35, 2.3], [3.31, 0.22, 3.48], [2.48, 9.28, 10.96], [5.56, 3.77, 9.45], [4.62, 9.52, 4.27], [5.35, 3.91, 2.78], [7.96, 7.9, 0.12], [8.07, 1.34, 10.95], [1.95, 9.47, 4.07], [7.17, 8.92, 9.28], [7.38, 10.33, 3.51], [9.86, 3.2, 10.88], [10.71, 3.4, 6.8], [1.38, 0.12, 10.22], [5.32, 7.68, 10.69], [6.41, 9.94, 0.46], [1.61, 10.92, 1.41], [5.51, 8.29, 7.24], [8.52, 2.68, 8.86], [11.15, 10.08, 5.5], [9.17, 0.76, 6.29], [8.19, 1.08, 2.46], [2.53, 4.85, 5.41], [0.46, 0.06, 7.87], [4.28, 3.02, 5.26], [1.44, 2.28, 1.96], [7.91, 4.74, 3.38], [10.03, 6.35, 10.89], [6.6, 1.69, 7.1], [2.97, 10.84, 6.11]], "P": [[11.24, 5.96, 0.57], [9.1, 2.1, 10.12], [7.04, 0.52, 3.3], [2.87, 3.36, 5.71]], "Si": [[3.02, 6.88, 3.17], [9.8, 3.79, 5.54], [4.49, 3.66, 10.65], [3.49, 6.15, 5.81], [6.36, 9.48, 7.95], [4.91, 5.17, 1.91], [2.63, 2.68, 8.79], [8.93, 6.58, 6.33], [3.26, 10.35, 4.62], [1.87, 7.19, 7.95], [6.6, 8.65, 10.82], [0.72, 0.87, 2.04], [7.59, 6.01, 2.43], [7.84, 1.59, 6.12], [8.37, 6.37, 10.97], [0.4, 0.91, 9.23], [1.17, 10.17, 0.0], [0.43, 10.03, 4.0]]}}, "density": {"method": "The volume that VASP's r²SCAN+rVV10 gave after the learned potential's quench.", "known_error": "It was 4% from the measured density (root mean square) in 45 oxide glasses and dense films.", "g_per_cm3": 4.2}, "thermal_conductivity": {"method": "Calculated by the harmonic theory of Allen and Feldman, in r²SCAN+rVV10 without spin, by our plane-wave PAW DFT code. That relaxed the cell's atoms again at its volume, to 0.003 eV/Å, and found its force constants by perturbation theory, at 500 eV and Γ. They were interpolated to 4×4×4 wavevectors, with the long-ranged forces of the Born charges. A mode's diffusivity sums its couplings to the others by the heat flux, and we gave that sum's delta function a Gaussian's standard deviation of 1.2 meV, which is four spacings of the lower half of the modes. The modes have Bose–Einstein statistics, and the structure is frozen at every temperature. Anharmonicity, the long free paths of sound waves, any electrons' heat and a film's interfaces are left out.", "known_error": "It usually reads low, and it failed its check on films. For about 55 bulk oxide glasses at room temperature, it gave a median 0.8 of the measured value, and 0.65 to 1.1 for eight in ten. About a quarter of those were measured as diffusivities, which we multiplied by our own heat capacities. For 19 oxide and nitride films the median was 0.8 too, but that range was 0.5 to 1.6, and it predicted the changes between one laboratory's films no better than assuming none. In–Zn and In–Ga–Zn oxides read 0.45 to 0.75, and no oxide of Hf or Zr could be checked. Other temperatures are nearly unchecked, and the cold values can be much lower still, as Si₃N₄'s was at 100 K.", "cautions": ["Some of these results are doubtful; see the notes after them."], "at_300_k_w_per_m_k": 0.591, "along_x_y_and_z_at_300_k_w_per_m_k": [0.567, 0.537, 0.668], "by_temperature_w_per_m_k": {"100 K": 0.359, "150 K": 0.452, "200 K": 0.513, "250 K": 0.557, "300 K": 0.591, "400 K": 0.638, "500 K": 0.668, "600 K": 0.687}, "notes_on_the_results": {"cautions": ["In this cell, some interpolated modes away from Γ are imaginary, and are left out."]}}, "dielectric_response": {"method": "Perturbation theory in r²SCAN+rVV10 by our DFT code, on a shifted 2×2×2 mesh, with the ions' part from the harmonic modes at Γ. One soft mode can dominate that part in a cell.", "known_error": "These weren't themselves checked against measurements. In 356 oxide cells both constants were a median 2% above those of a method in VASP, whose static constant erred by about 25% against measured oxides. That one was 1.6 to 1.8 times too high for five of nine films with much La or Zr, and only 0.4 to 0.6 of the four highest measured constants, those of Nb₂O₅, SrTa₂O₆, LaLuO₃ and a bismuth borate.", "electronic_dielectric_constant": 3.05, "static_dielectric_constant": 14.0, "mean_born_charges_e": {"La": 4.07, "O": -1.92, "P": 3.54, "Si": 3.19}}, "run_times": ["r²SCAN+rVV10 relaxation, perturbation theory with a field and Allen–Feldman sums in our DFT code (103 atoms): 578 s on 16 vCPUs (AMD EPYC)."]}